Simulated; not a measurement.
{"formula": "SrVO3", "space_group": "P-1", "property": "Bader charges", "method": {"name": "r²SCAN+U (U = 1 eV on V), with Bader's analysis of the density", "program": "our DFT code", "known_error": "In our tests on over 100 crystals, our DFT code's and VASP's mean charges of an element differed by 0.01 e in the median, and by about 0.3 e at most, in perchlorates, where our DFT code's match a calculation with all the electrons."}, "notes": ["Sites are numbered by element in the order of the structure's list, and are given only where an element's atoms differ by 0.05 e or more.", "A Bader charge is not an oxidation state: in a salt it's usually smaller, and in an alloy it also counts how the atoms share the space.", "Our own script averages the atoms' charges, and gives any maximum of the density on a bond between two like atoms of a non-metal or metalloid to those atoms.", "The remaining notes are on the crystal's structure and ground state.", "r²SCAN+U can choose the wrong magnetic order, or give one to a crystal that really has none.", "A U can give moments to a compound with one d electron that really has none, as it does the metal SrVO₃, and VO₂, whose ions really pair."], "caution": "The crystal's structure or ground state is in some doubt; see the notes after the results.", "values": {"mean_charges_e": {"Sr": 1.66, "V": 2.08, "O": -1.25}, "charges_of_unlike_sites_e": {"O1": -1.28, "O2": -1.18, "O3": -1.28}, "mean_basin_volumes_Å3": {"Sr": 17.7, "V": 7.6, "O": 15.6}}, "structure": {"cell": {"a": 5.158, "b": 5.398, "c": 5.732, "alpha": 112.85, "beta": 99.1, "gamma": 91.74}, "sites": [["Sr", "2i", 0.2283, 0.331, 0.1823], ["V", "2i", 0.2568, 0.9654, 0.5841], ["O", "2i", 0.0071, 0.7716, 0.2935], ["O", "2i", 0.2575, 0.8563, 0.8266], ["O", "2i", 0.4653, 0.2469, 0.5717]], "relaxed_in": "r²SCAN+U (U = 1 eV on V)", "starting_structure": "a calculated one from the Alexandria database"}, "ground_state": {"method": "r²SCAN+U", "program": "our DFT code", "energy_above_hull_meV_per_atom": 80, "magnetic_order": "antiferromagnetic"}, "notes_on_the_results": {"notes": ["The remaining notes are on the crystal's structure and ground state.", "The crystal lies 80 meV per atom above another structure of this formula, one built by analogy with a form of CaVO₃, in space group Cmmm.", "Another structure of this formula, a measured one (COD 1512117) in space group Pm-3m, lies 68 meV per atom below the crystal.", "Against the structure on which the magnetic orders were first compared, the lowest one's relaxation strains the crystal by up to 1.4% and shifts atoms by up to 0.05 Å."]}, "run_times": {"this_property": ["Our DFT code, r²SCAN+U single point with Bader charges (20 atoms, 144 k-points, spin-polarised): 85 s on 16 vCPUs (Intel Xeon)."]}}